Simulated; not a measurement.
{"formula": "SmIr2P2", "space_group": "P4/nmm", "property": "orbital make-up of the electronic states", "method": {"name": "r²SCAN, with Löwdin's projections of the states", "program": "our DFT code", "known_error": "In our tests on 61 crystals, our DFT code and VASP agreed within 0.05 eV on a centre and 1 point on a share nine times in ten, but another choice of orbitals often changes a share by 10 to 60% of itself, and typically moves a centre by 0.1 eV, or by 0.3 for an early metal's d and 0.7 for a metal's p."}, "notes": ["Our DFT code projects the states on free atoms' orbitals, made orthogonal by Löwdin's method, and our own script averages over energy, so counts and shares are approximate.", "A shell's centre is the mean energy of the middle 80% of its filled states, over all its element's atoms, and its marks are the means around their 10% and 90% points. Its count includes its share of the bonds, so a formally empty shell has one too.", "Energies are from the Fermi level, and states are counted down to −12 eV, or −17 for Sm 5d and P 3p. A shell may have gaps between its marks, so its centre is a mean and needn't be a level. Weight in a distant band can pull a mark far out, and the centre too.", "Densities of states are of both spins, and are converged to about 5%, except beside narrow peaks and in dips. Those at the Fermi level are averaged over about 0.1 eV, so beside a steep edge they take in its tail.", "The rest of the states lies in shells that aren't named, such as most elements' outer s, or in no orbital, as between the atoms. Most metals' empty p shells aren't projected on, so their neighbours' counts and shares take in part of that weight.", "The d shell of Sm is wide enough to take in part of the neighbours' states, so its weight in the filled states and at the Fermi level can be too high.", "These states are calculated without spin–orbit coupling, which would split Ir 5d.", "The remaining notes are on the crystal's structure and ground state.", "Sm is calculated as trivalent, with its 4f electrons held in the core, so their moment and levels are left out. Its PAW file is pslibrary's, regenerated with an added f projector that was set by agreement with VASP.", "The ground state's values with spin–orbit coupling are our DFT code's without it, plus the changes that VASP finds in r²SCAN, since our DFT code can't add it with our PAW files that hold 4f electrons in the core."], "values": {"filled_shells": {"Sm 5d": {"electrons_per_atom": 2.4, "centre_eV": -3.24, "lower_mark_eV": null, "upper_mark_eV": -0.5}, "Ir 5d": {"electrons_per_atom": 7.8, "centre_eV": -3.86, "lower_mark_eV": -6.6, "upper_mark_eV": -1.6}, "P 3p": {"electrons_per_atom": 3.5, "centre_eV": -5.42, "lower_mark_eV": -7.8, "upper_mark_eV": -1.4}}, "states_at_the_fermi_level_per_eV_per_atom": 0.31, "mean_states_per_eV_per_atom_in_ranges_from_the_fermi_level": {"−1.5 to 0 eV": 0.43, "−0.3 to 0 eV": 0.38, "0 to 0.3 eV": 0.3, "0 to 1.5 eV": 0.34}, "shares_at_the_fermi_level_percent": {"Ir 5d": 35, "Sm 5d": 26, "P 3p": 25, "the rest": 14}, "states_at_the_fermi_level_per_eV_per_atom_of_its_element": {"Sm 5d": 0.39, "Ir 5d": 0.27, "P 3p": 0.19}}, "structure": {"origin_choice": 2, "cell": {"a": 4.137, "c": 9.545}, "sites": [["Sm", "2c", 0.25, 0.25, 0.2578], ["Ir", "2a", 0.75, 0.25, 0], ["Ir", "2c", 0.25, 0.25, 0.6133], ["P", "2b", 0.75, 0.25, 0.5], ["P", "2c", 0.25, 0.25, 0.8599]], "relaxed_in": "r²SCAN", "starting_structure": "a calculated one from the Materials Project"}, "ground_state": {"method": "r²SCAN", "program": "our DFT code", "energy_above_hull_meV_per_atom": 0, "magnetic_order_without_4f_moments": "none"}, "notes_on_the_results": {"notes": ["Part of Sm 5d lies far down, among the s bands, which pull its lower mark down to −9.7 eV, so that isn't given as a value.", "Within 1.5 eV of the Fermi level the density of states, per eV and atom and averaged over about 0.1 eV, is highest (0.65) at the lower end of that range. Within 1.5 eV of the Fermi level it is lowest (0.23) at +1.15 eV."]}, "run_times": {"this_property": ["Our DFT code, r²SCAN single point with density of states (10 atoms, 324 k-points, 1,792-point k-mesh for the density of states): 14 s on 16 vCPUs (AMD EPYC)."]}}